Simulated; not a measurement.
{"formula": "V3Pd2", "space_group": "I4/mmm", "property": "Bader charges", "method": {"name": "r²SCAN, with Bader's analysis of the density", "program": "our DFT code", "known_error": "In our tests on over 100 crystals, our DFT code's and VASP's mean charges of an element differed by 0.01 e in the median, and by about 0.3 e at most, in perchlorates, where our DFT code's match a calculation with all the electrons."}, "notes": ["Sites are numbered by element in the order of the structure's list, and are given only where an element's atoms differ by 0.05 e or more.", "A Bader charge is not an oxidation state: in a salt it's usually smaller, and in an alloy it also counts how the atoms share the space.", "Our own script averages the atoms' charges, and gives any maximum of the density on a bond between two like atoms of a non-metal or metalloid to those atoms.", "Electrons between the atoms, as in an electride, count as an atom's unless the density has a maximum there.", "The remaining notes are on the crystal's structure and ground state.", "r²SCAN can give a metal moments that are too large, or that the real one lacks, and can choose the wrong order."], "values": {"mean_charges_e": {"V": 0.44, "Pd": -0.65}, "charges_of_unlike_sites_e": {"V1": 0.19, "V2": 0.56}, "mean_basin_volumes_Å3": {"V": 11.8, "Pd": 17.4}}, "structure": {"cell": {"a": 2.995, "c": 15.686}, "sites": [["V", "2a", 0, 0, 0], ["V", "4e", 0, 0, 0.4084], ["Pd", "4e", 0, 0, 0.1895]], "relaxed_in": "r²SCAN", "starting_structure": "a calculated one from the Open Quantum Materials Database"}, "ground_state": {"method": "r²SCAN", "program": "our DFT code", "energy_above_hull_meV_per_atom": 0, "magnetic_order": "antiferromagnetic"}, "run_times": {"this_property": ["Our DFT code, r²SCAN single point with Bader charges (10 atoms, 800 k-points, spin-polarised): 52 s on 16 vCPUs (AMD EPYC)."]}}